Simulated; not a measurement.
{"formula": "Sr2FeCrAsO3", "space_group": "P4/nmm", "property": "magnetic ground state among collinear orders", "method": {"name": "r²SCAN", "program": "dft", "known_error": "On insulators without a U in our tests, it told rightly whether a magnet has a net moment or is an antiferromagnet in 124 of 135, missed measured ordered moments by 0.4 μB on average, and gave an order to 9 of 22 that really have none."}, "notes": ["The moments are spins alone, and a site's is that within a sphere whose radius is about 0.4 of its atom's shortest bond.", "In square sheets of Fe in tetrahedra, r²SCAN gives moments that are too large, and often a gap. Real crystals with such sheets are mostly metals, with smaller moments or, as in FeSe and LiFeAs, no magnetic order."], "caution": "Some of these results are doubtful; see the notes after them.", "values": {"magnetic_order": "antiferromagnetic", "kind_of_order_is_decided_in_this_method": true, "net_moment_μB_per_formula_unit": 0.0, "site_moments_μB": {"Fe": [2.87, -2.87], "Cr": [2.24, -2.24]}, "list_of_orders": [{"order": "the ground state's order (spins opposed in half of the Fe–Fe pairs at 2.78 Å, all at 3.93 Å, all of the Cr–Cr pairs at 3.93 Å, half of the Cr–Fe pairs at 5.30 Å and half of the Cr–Cr pairs at 6.57 Å)", "energy_meV_per_magnetic_atom": -157}, {"order": "spins opposed in half of the Fe–Fe pairs at 2.78 Å, half at 3.93 Å, half of the Cr–Cr pairs at 3.93 Å, 1/4 of the Cr–Fe pairs at 5.30 Å and half of the Cr–Cr pairs at 6.57 Å", "energy_meV_per_magnetic_atom": -95}, {"order": "spins opposed in all of the Fe–Fe pairs at 2.78 Å, none at 3.93 Å, none of the Cr–Cr pairs at 3.93 Å, half of the Cr–Fe pairs at 5.30 Å and all of the Cr–Cr pairs at 6.57 Å", "energy_meV_per_magnetic_atom": -40}, {"order": "parallel spins", "energy_meV_per_magnetic_atom": 0}, {"order": "Cr opposed to Fe (spins opposed in none of the Fe–Fe pairs at 2.78 Å, none at 3.93 Å, none of the Cr–Cr pairs at 3.93 Å, all of the Cr–Fe pairs at 5.30 Å and none of the Cr–Cr pairs at 6.57 Å)", "energy_meV_per_magnetic_atom": 2.0}]}, "structure": {"origin_choice": 2, "cell": {"a": 3.931, "c": 15.805}, "sites": [["Sr", "2c", 0.25, 0.25, 0.1967], ["Sr", "2c", 0.25, 0.25, 0.415], ["Fe", "2a", 0.75, 0.25, 0], ["Cr", "2c", 0.25, 0.25, 0.6885], ["As", "2c", 0.25, 0.25, 0.9088], ["O", "2c", 0.25, 0.25, 0.5695], ["O", "4f", 0.75, 0.25, 0.2967]], "relaxed_in": "r²SCAN", "starting_structure": "a calculated one from the Materials Project"}, "measured": ["The measured magnetic order of its Cr atoms is antiferromagnetic, down to 1.8 K, by magnetic susceptibility, on a polycrystal (Tegel et al., arXiv:0904.0479, 2009).", "A real order can be non-collinear, or repeat over a longer distance than any of the few arrangements that are calculated."], "ground_state": {"method": "r²SCAN", "program": "dft", "energy_above_hull_meV_per_atom": 0}, "notes_on_the_results": {"notes": ["By their coarse meshes of k-points, the list's energies can be several meV off.", "Spins are opposed in half of the Fe–Fe pairs at 2.78 Å and in all of the Cr–Cr pairs at 3.93 Å. The pairs that O bridges at over 140° are Cr–O–Cr at 3.93 Å (166°), all opposed.", "This is the lowest state found from 23 collinear starts. The list's distances and energies, per Fe or Cr atom, are from rougher runs with fewer k-points, on one structure close to the final one. With the two compared states relaxed and with the full k-points, this state lies 141 meV per Fe or Cr atom below parallel spins. The list leaves out further states, from −0.6 up. In the list, the states at −95, −40, 0 and +2.0 are metals.", "In its magnetic order, a distortion strains the crystal by up to 0.5%, which is averaged out in the structure that is given."]}}